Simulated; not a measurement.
{"formula": "Cs3V2Cl9", "space_group": "P6_3/mmc", "property": "magnetic ordering temperature, exchange couplings and magnons", "method": {"name": "r²SCAN+U+rVV10 (U = 1 eV on V) fit to collinear orders' energies, with a classical Monte Carlo", "program": "The DFT code and UppASD 6.0.2", "known_error": "On oxides and fluorides with a U it was mostly too low, and came within a quarter of the measured ordering temperature for 7 of 9 in our first test but only 1 of 11 in a second, where it gave 0.1 to 2 times the measured one, and it was far too high for a ferromagnetic iodide."}, "notes": ["These values belong to the calculated collinear order, which may well not be the real one, and another order would have others.", "The couplings are from the energies of collinear orders, with the relaxed crystal held. 8 runs were made, in cells of up to 56 atoms. The k-meshes have 8 to 32 points.", "The model leaves out anisotropy, which can hold a collinear order against a small gain.", "The Curie–Weiss temperature is much rougher than an ordering temperature, and can have the wrong sign where couplings compete.", "A coupling's neighbours are the number of such pairs that an atom of its first site has, on average.", "With the same couplings, quantum spins S would have mean-field and Curie–Weiss temperatures (S + 1)/S times as large as these classical ones.", "With a U the couplings and magnons may still be too strong. Classical spins order too low, which can hide that in the temperature.", "The remaining notes are on the crystal's structure and ground state.", "In our tests on five chlorides and bromides, the gap in r²SCAN with a U was up to 1.5 eV too narrow.", "r²SCAN+U+rVV10 can choose the wrong magnetic order, or give one to a crystal that really has none."], "caution": "Some of these results are doubtful; see the notes after them.", "values": {"neel_temperature_K": null, "mean_field_temperature_K": null, "curie_weiss_temperature_K": -0.83, "model_keeps_the_order": false, "magnon_bandwidth_meV": null, "mean_spins_with_what_they_induce_μB": {"V": 2.0}, "chief_couplings": [{"pair": "V–V", "distance_Å": 3.3, "neighbours": 1, "spins": "opposed", "J_meV": -0.23}, {"pair": "V–V", "distance_Å": 6.95, "neighbours": 3, "spins": "parallel", "J_meV": 0.11}, {"pair": "V–V", "distance_Å": 7.19, "neighbours": 6, "spins": "parallel", "J_meV": -0.05}]}, "structure": {"cell": {"a": 7.19, "c": 17.747}, "sites": [["Cs", "2b", 0, 0, 0.25], ["Cs", "4f", "1/3", "2/3", 0.0799], ["V", "4f", "1/3", "2/3", 0.6569], ["Cl", "6h", 0.5152, 0.0304, 0.25], ["Cl", "12k", 0.1748, 0.3496, 0.5899]], "relaxed_in": "r²SCAN+U+rVV10 (U = 1 eV on V)", "starting_structure": "a calculated one from the Materials Project"}, "ground_state": {"method": "r²SCAN+U+rVV10", "program": "dft", "energy_above_hull_meV_per_atom": 0, "magnetic_order": "antiferromagnetic", "kind_of_order_is_decided_in_this_method": false}, "notes_on_the_results": {"notes": ["They are fitted to E = −Σ J e·e over pairs of unit vectors, so a positive J favours parallel spins. There are 3 couplings, out to 7.2 Å, which take in those of longer bonds. The fit misses the energies by 0.01 meV per spin, where those energies span 0.65 meV per spin. One of the orders lies 0.11 meV per spin below the calculated order.", "All of one atom's couplings add up to: V +0.24 meV. In such a sum each counts as positive where it favours this order. In the model, parallel spins lie 0.23 meV per spin above this order, with the structure held.", "Cooled in UppASD, the model ends in a spiral or canted state, 0.10 meV per spin below this order. That gain is 45.3% of the cooled state's energy. In that state the V–V pairs at 6.95 Å that are parallel in this order have a mean cosine of +0.35, and the V–V pairs at 7.19 Å that are parallel in this order have a mean cosine of −0.31.", "In a classical Monte Carlo (UppASD) the cooled state orders at 0.43 K, against 1.7 K in mean field. Since that state isn't the collinear order that was calculated, neither of its temperatures is given as a value. In one direction its order has next to no stiffness, since its layers or chains are hardly coupled or since couplings cancel, and a lone layer or chain of such spins never quite orders. So the Monte Carlo's figure is only an estimate: the temperature at which the order spreads across the finite sample that was simulated, or across one of its layers. Whether and where the real crystal orders would depend on its anisotropy and on quantum fluctuations, which are left out.", "The remaining notes are on the crystal's structure and ground state.", "The magnetic order is undecided, since the lowest states are too close to rank with confidence.", "The gap depends on the order: in r²SCAN+U+rVV10 and on the same k-points, another state, with a net moment of 4.0 μB per formula unit, has a gap that is 0.28 eV narrower."]}, "run_times": {"this_property": ["r²SCAN+U+rVV10 single point, 8 runs (spin-polarised): from 18 s (28 atoms, 32 k-points) to 35 s (56 atoms, 8 k-points) on 16 vCPUs (AMD EPYC), summing to 3.6 min.", "UppASD, classical Heisenberg Monte Carlo temperature scan with the model's ground state (4 spins and 20 couplings per cell, supercells of some thousands of spins): 29 s on 16 vCPUs (Intel Xeon).", "Together these used 66 vCPU-minutes."]}}